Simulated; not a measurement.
{"formula": "C14H12N2O6Zn", "space_group": "C2/c", "property": "orbital make-up of the electronic states", "method": {"name": "r²SCAN+rVV10, with Löwdin's projections of the states", "program": "our DFT code", "known_error": "In our tests on 61 crystals, our DFT code and VASP agreed within 0.05 eV on a centre and 1 point on a share nine times in ten, but another choice of orbitals often changes a share by 10 to 60% of itself, and typically moves a centre by 0.1 eV, or by 0.3 for an early metal's d and 0.7 for a metal's p."}, "notes": ["Our DFT code projects the states on free atoms' orbitals, made orthogonal by Löwdin's method, and our own script averages over energy, so counts and shares are approximate.", "A shell's centre is the mean energy of the middle 80% of its filled states, over all its element's atoms, and its marks are the means around their 10% and 90% points. Its count includes its share of the bonds, so a formally empty shell has one too.", "What a shell has below the lowest energy that is counted, as in the 2s bands of N, O and F, is left out, so its count can be short.", "In our tests against measurement (in arXiv:1505.05245 and arXiv:2007.11150), r²SCAN put the d states of Zn and Cd 1.6 to 3.2 eV too high.", "Energies are from the valence-band top, and states are counted down to −12 eV, or −17 for Zn 3d. A shell may have gaps between its marks, so its centre is a mean and needn't be a level. Weight in a distant band can pull a mark far out, and the centre too.", "The shares of the highest filled and the lowest empty state are means over any states that are degenerate with them. Those within 0.3 eV can differ, since a flatter band nearby can outweigh that state.", "The rest of the states lies in shells that aren't named, such as most elements' outer s, or in no orbital, as between the atoms. Most metals' empty p shells aren't projected on, so their neighbours' counts and shares take in part of that weight.", "The remaining notes are on the crystal's structure and ground state.", "The gap in r²SCAN+rVV10 is typically 20 to 30% too narrow, by our tests."], "structure": {"cell": {"a": 21.91, "b": 4.849, "c": 12.077, "beta": 91.23}, "sites": [["N", "8f", 0.2503, 0.1966, 0.4526], ["H", "8f", 0.0374, 0.2604, 0.4328], ["H", "8f", 0.0511, 0.1012, 0.3182], ["H", "8f", 0.0839, 0.1591, 0.944], ["H", "8f", 0.1606, 0.0803, 0.2722], ["H", "8f", 0.161, 0.5091, 0.8993], ["H", "8f", 0.2366, 0.4393, 0.2291], ["Zn", "4e", 0, 0.5481, 0.25], ["C", "8f", 0.0722, 0.1223, 0.6373], ["C", "8f", 0.118, 0.0917, 0.11], ["C", "8f", 0.1185, 0.2142, 0.0051], ["C", "8f", 0.1607, 0.1741, 0.1908], ["C", "8f", 0.1612, 0.4134, 0.9802], ["C", "8f", 0.2034, 0.3742, 0.1667], ["C", "8f", 0.2041, 0.4949, 0.0616], ["O", "8f", 0.0372, 0.2751, 0.3506], ["O", "8f", 0.0384, 0.2353, 0.5665], ["O", "8f", 0.0682, 0.186, 0.7407]], "relaxed_in": "r²SCAN+rVV10", "starting_structure": "a measured one from the Crystallography Open Database"}, "values": {"filled_shells": {"N 2p": {"electrons_per_atom": 3.2, "centre_eV": -4.05, "lower_mark_eV": -8.3, "upper_mark_eV": 0.0}, "H 1s": {"electrons_per_atom": 0.6, "centre_eV": -6.27, "lower_mark_eV": -9.7, "upper_mark_eV": -3.0}, "Zn 3d": {"electrons_per_atom": 9.9, "centre_eV": -4.78, "lower_mark_eV": -6.4, "upper_mark_eV": -2.8}, "C 2p": {"electrons_per_atom": 2.6, "centre_eV": -4.85, "lower_mark_eV": -9.5, "upper_mark_eV": -1.0}, "O 2p": {"electrons_per_atom": 4.9, "centre_eV": -4.09, "lower_mark_eV": -8.2, "upper_mark_eV": -1.3}}, "shares_within_0.3_eV_of_the_valence_band_top_percent": {"N 2p": 68, "C 2p": 10, "H 1s": 2, "the rest": 20}, "shares_within_0.3_eV_of_the_conduction_band_bottom_percent": {"C 2p": 51, "N 2p": 40, "O 2p": 7, "the rest": 2}, "shares_of_the_highest_filled_state_percent": {"N 2p": 68, "C 2p": 11, "H 1s": 1, "the rest": 20}, "shares_of_the_lowest_empty_state_percent": {"C 2p": 55, "N 2p": 36, "O 2p": 7, "the rest": 2}}, "ground_state": {"method": "r²SCAN+rVV10", "program": "our DFT code", "energy_above_hull_meV_per_atom": 207, "magnetic_order": "none"}, "run_times": {"this_property": ["Our DFT code, r²SCAN+rVV10 single point with density of states (70 atoms, 108 k-points, 720-point k-mesh for the density of states): 4.0 min on 16 vCPUs (AMD EPYC)."]}}